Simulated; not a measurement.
{"formula": "Tl2AgCuI4", "space_group": "I-42m", "property": "spin–orbit splittings at the band edges", "method": {"name": "r²SCAN with spin–orbit coupling", "program": "dft", "known_error": "In our tests on 11 semiconductors with no atom heavier than tellurium, r²SCAN's split-off energies were typically 5% under the measured ones (in Carrier and Wei, arXiv:cond-mat/0403409), while its gaps are usually too narrow, and its spin splittings have had only one test against measurement (Sakano et al., arXiv:1205.3005)."}, "notes": ["The bands, and so the gap, were made self-consistent with spin–orbit coupling, with no atom moved.", "Coordinates of k are in the reciprocal axes of the conventional cell.", "The remaining notes are on the crystal's structure and ground state.", "r²SCAN binds monovalent Cu in halides too weakly against divalent Cu and the metal, by 0.3 to 0.5 eV for each Cu atom in our tests against measurement. So it makes the real CuCl, CuBr and CuI unstable, and halides with less Cu too stable.", "r²SCAN+rVV10 puts Cu's and Ag's filled d levels too high, so such a compound's gap is typically 1 to 2 eV too narrow, and can close.", "With spin–orbit coupling a gap in r²SCAN+rVV10 is usually too narrow, so it needn't be nearer the real one than the gap without."], "structure": {"cell": {"a": 8.273, "c": 7.448}, "sites": [["Tl", "4c", 0, 0.5, 0], ["Ag", "2a", 0, 0, 0], ["Cu", "2b", 0, 0, 0.5], ["I", "8i", 0.1731, 0.1731, 0.2713]], "relaxed_in": "r²SCAN+rVV10", "starting_structure": "a calculated one from the Alexandria database"}, "values": {"r²SCAN_gap_without_the_coupling_eV": 1.22, "r²SCAN_gap_with_the_coupling_eV": 0.97, "valence_top_at": "near k = (0.33, 0.33, 0)", "conduction_bottom_at": "near k = (0.98, 0.02, 0)", "valence_spin_splitting_meV": 30, "valence_spin_splitting_coefficient_α_eV_Å": 0.14, "conduction_spin_splitting_meV": 12, "conduction_spin_splitting_coefficient_α_eV_Å": 0.28}, "ground_state": {"method": "r²SCAN+rVV10", "program": "dft", "energy_above_hull_meV_per_atom": 21, "magnetic_order": "none"}, "notes_on_the_results": {"notes": ["Without the coupling, neither edge is a threefold level that lies clear of the other bands, so no split-off energy is given.", "Spins at the valence edge: the band's two branches lie 30 meV apart. The edge lies 0.179 Å⁻¹ from the zone-boundary point k = (0.5, 0.5, 0), where time reversal makes them meet, and 29 meV higher than the band there. Near that point they part by 2αk, with a linear coefficient α of 0.14 eV Å along [1 1 0] and next to nothing across it. The spins keep mostly to one axis, along [1 −1 0]. Their component along it makes up 95% of their squared length, with each direction of k weighted by its splitting squared. The points that are equivalent to it, or nearly, have other axes, and over them all the share is 50%. Rashba's pattern makes up 72% of the spins' squared length, with the same weights.", "Spins at the conduction edge: the band's two branches lie 12 meV apart. The edge lies 0.022 Å⁻¹ from the zone-boundary point k = (1, 0, 0), where time reversal makes them meet, and 3.2 meV lower than the band there. Near that point they part by 2αk, with a linear coefficient α of 0.28 eV Å across [0 0 1] and next to nothing along it. The spins turn the opposite way to k as k goes round the point, in Dresselhaus's pattern. Their component along any one axis makes up at most 50% of their squared length, with each direction of k weighted by its splitting squared. Rashba's pattern makes up 0% of the spins' squared length, with the same weights."]}, "run_times": {"this_property": ["r²SCAN single point, 2 runs (8 atoms): 9 s (32 k-points) and 17 s (192 k-points) on 4 vCPUs (Intel Xeon).", "r²SCAN single point with band energies, 3 runs (8 atoms, 32 k-points): from 9 s (bands at 7 k-points) to 18 s (bands at 34 k-points) on 4 vCPUs (Intel Xeon), summing to 40 s.", "r²SCAN+SOC single point with band energies (8 atoms, 32 k-points, with a search for the band edges over many further k-points): 50 s on 16 vCPUs (Intel Xeon).", "Together these used 18 vCPU-minutes."]}}